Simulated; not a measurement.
{"formula": "Cs3Pr2PmSe6", "space_group": "C2/m", "property": "refractive index and optical absorption", "method": {"name": "r²SCAN+rVV10 by independent particles, moved to HSE06's gap, without excitons, local fields, phonons or spin–orbit coupling", "program": "our DFT code", "known_error": "We have no test with 4f electrons held in the core, and in our tests on 54 other crystals with direct gaps over 1.2 eV, it missed the refractive index measured below the gap by 3% on average."}, "notes": ["The 4f electrons of Pr and Pm are held in the core, so every transition from or to them is missing, and the real crystal can absorb light below these onsets.", "The onsets share the error of HSE06's gap. In our tests on six semiconductors with 4f electrons in the core, HSE06's gap was narrower than the measured one, mostly an edge of absorption, by 0.35 eV on average and by up to 0.6.", "Coordinates of k are in the reciprocal axes of the conventional cell.", "The remaining notes are on the crystal's structure and ground state.", "Pr and Pm are calculated as trivalent, with their 4f electrons held in the core, so those moments and levels are left out. Their PAW files are pslibrary's, regenerated with an added f projector that was set by agreement with VASP.", "The gap in r²SCAN+rVV10 is usually too narrow, but the 4f levels that are left out, above all Pr's and Tb's, can really lie inside a wide gap, and make the real one narrower still."], "structure": {"cell": {"a": 7.557, "b": 13.088, "c": 8.715, "beta": 106.8}, "sites": [["Cs", "2a", 0, 0, 0], ["Cs", "4g", 0, 0.3325, 0], ["Pr", "4h", 0, 0.1666, 0.5], ["Pm", "2d", 0, 0.5, 0.5], ["Se", "4i", 0.2348, 0, 0.6932], ["Se", "8j", 0.2291, 0.3352, 0.6928]], "relaxed_in": "r²SCAN+rVV10", "starting_structure": "a calculated one from the Alexandria database"}, "values": {"refractive_index_at_long_wavelengths": 2.29, "electronic_permittivity": 5.22, "refractive_index_at_589_nm": 2.45, "refractive_index_at_589_nm_by_polarisation": {"perpendicular to the ab plane": 2.36, "along b": 2.49, "along a": 2.49}, "birefringence_at_long_wavelengths": 0.093, "birefringence_at_589_nm": 0.133, "abbe_number": 9.3, "onset_of_direct_absorption_at_1_per_μm_eV": 3.08, "onset_above_band_gap_eV": 0.51, "onset_of_direct_absorption_at_10_per_μm_eV": 3.21, "direct_absorption_at_589_nm_per_μm": 0, "efficiency_of_an_ideal_solar_cell_0.5_μm_thick_by_direct_absorption_percent": 3.0}, "ground_state": {"method": "r²SCAN+rVV10", "program": "our DFT code", "energy_above_hull_meV_per_atom": 2, "magnetic_order_without_4f_moments": "none"}, "notes_on_the_results": {"notes": ["Every transition is moved up by 0.52 eV, which makes the least direct gap 2.93 eV, as in HSE06. The band gap in HSE06 is 2.57 eV, and without phonons nothing is absorbed between the two.", "The transition across r²SCAN+rVV10's least direct gap, at a point near k = (0.5, 0.39, −0.5), is forbidden or nearly so: its Kane energy 2|p|²/m is under 0.01 eV. The first transition at that point whose mean Kane energy is 1 eV or more lies 0.20 eV higher.", "Up to 10 eV, the mean ε₂, smoothed by 0.1 eV, has peaks of 6.9 at 3.9 eV and 9.5 at 6.8 eV.", "Sunlight (AM1.5G) offers 5.4 mA/cm² above the band gap of 2.57 eV, of which a film 500 nm thick on a mirror, with no reflection at its front, absorbs 1.5 by direct transitions. With only the radiative loss of a perfect absorber with that gap, a film's efficiency would be 3.0%. With so indirect a gap a real film also absorbs with a phonon's help, as silicon does, and could be far more efficient."]}, "run_times": {"this_property": ["Our DFT code, HSE06 single point with band energies (12 atoms, 3×3×3 k-mesh, bands at 7 k-points): 5.6 min on 16 vCPUs (Intel Xeon).", "Our DFT code, r²SCAN+rVV10 single point with independent-particle optics (12 atoms, 45 k-points, 164 bands, k·p interpolation between the k-points): 4.7 min on 4 vCPUs (Intel Xeon).", "Our DFT code, r²SCAN+rVV10 single point with independent-particle optics (12 atoms, 45 k-points, 1 k-point for the optics, 40 empty bands): 90 s on 4 vCPUs (Intel Xeon).", "Together these used 1.9 vCPU-hours."]}}